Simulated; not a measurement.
{"formula": "YGaAl", "space_group": "Pnma", "property": "optical response and colour of a metal", "method": {"name": "r²SCAN", "program": "dft", "known_error": "In our tests on 21 metals, its reflectance near 633 nm missed the measured one by 4 percentage points in the median, but by 19 to 28 in copper, TiN and AuAl₂, and in an earlier test by 38 in VN."}, "notes": ["The spectrum is that of independent particles, without local fields or spin–orbit coupling. The free electrons' damping isn't calculated, but taken as 0.1 eV. The transitions between bands are smeared by 0.1 eV, and their lifetimes, which would smooth peaks and dips, are left out.", "A reflectance is a flat surface's at normal incidence, and the colour is that of its mirror reflection in daylight. They and ε are means over polarisations. The film is free-standing and has that mean ε, and the sunlight is AM1.5G. The sphere is far smaller than the wavelength, and a value for a range is a mean over photon energy. The dip is the lowest clear local minimum from 390 to 750 nm, and its place is only rough.", "The lowest plasmon is taken as the first energy at which ε₁ rises through zero with an ε₂ under 2, or under 5 if that zero is sharp. The strongest peak of energy loss can lie far higher. Over 8 eV ε₁ often grazes zero, so the plasmon can be many eV wide, and another zero could have counted. Its energy hasn't been tested against measurement."], "caution": "The crystal's structure or ground state is in some doubt; see the notes after the results.", "values": {"unscreened_plasma_energy_of_free_electrons_eV": 3.42, "least_unscreened_plasma_energy_over_polarisations_eV": 2.98, "polarisation_of_plasmon_and_onset": "along a", "lowest_plasmon_eV": 14.3, "interband_onset_eV": null, "reflectance_percent": {"450 nm": 52, "550 nm": 52, "633 nm": 52, "650 nm": 52}, "permittivity_at_633_nm": {"ε1": 4.7, "ε2": 23}, "dip_in_reflectance": {"wavelength_nm": 700, "reflectance_percent": 52}, "interband_ε2": {"0.5 eV": 42, "0.75 eV": 37, "1 eV": 32, "1.25 eV": 25, "1.5 eV": 24, "2 eV": 23, "3 eV": 20, "5 eV": 7.5}, "colour_CIELAB": {"L*": 78, "a*": 0, "b*": 0, "C*": 0}, "sunlight_absorbed_by_an_opaque_piece_percent": 44, "daylight_through_a_10_nm_film_percent": 21, "width_of_hyperbolic_range_eV": 0.0, "absorption_of_a_small_sphere_in_water_um2_per_um3": {"400 to 700 nm": 12, "700 to 1350 nm": 5.3}, "mean_interband_ε2_from_800_to_2500_nm": 31}, "structure": {"cell": {"a": 7.03, "b": 4.231, "c": 8.26}, "sites": [["Y", "4c", 0.0098, 0.25, 0.1855], ["Ga", "4c", 0.2849, 0.25, 0.8982], ["Al", "4c", 0.1693, 0.25, 0.5737]], "relaxed_in": "r²SCAN", "starting_structure": "a calculated one from the Alexandria database"}, "ground_state": {"method": "r²SCAN", "program": "dft", "energy_above_hull_meV_per_atom": 28, "magnetic_order": "none"}, "notes_on_the_results": {"notes": ["The free electrons' plasma energy is 3.42 eV (3.9 along a, 3.4 along b and 3.0 along c). The plasmon is given for light polarised along a, where the crystal conducts best. That polarisation's ε₁ first rises through zero at 0.93 eV, but with an ε₂ of 29 that is too damped to count as a plasmon. The lowest zero that is sharp, or has little loss, is the plasmon at 14.30 eV.", "For light polarised along a, the ε₂ of the transitions between bands is already over 1 at 0.3 eV, the lowest energy that is looked at, so no onset is given. A clear window, in which it stays under 1 just above the plasmon, is looked for only where the plasmon lies under 5 eV.", "At 633 nm, by axis, ε is 4.4 + 17i along a, 6.3 + 22i along b and 3.3 + 29i along c. Depending on the polarisation, it reflects 48% along a, 51% along b and 58% along c, a contrast of 10 points.", "The absorption of a small sphere of it in water has no strong, clear peak between 0.5 and 5 eV, but rises to 70 μm² per μm³ by 5 eV. The sphere's plasmon needs ε₁ near −3.5 and a small ε₂.", "From 2.09 eV to 3.21 eV, ε₁ is negative for one polarisation and positive for another, and that is the widest of several such stretches. But to count as hyperbolic it has to be larger in size than ε₂ in both, and no such range is 0.05 eV wide. Within that stretch it comes nearest at 2.36 eV, where ε is 8.4 + 18i along a, 7.7 + 20i along b and −6.3 + 22i along c.", "The remaining notes are on the crystal's structure and ground state.", "Another structure of this formula, one built by analogy with a form of TmGaAl, in space group P-6m2, lies 8 meV per atom below the crystal."]}, "run_times": {"this_property": ["r²SCAN single point with independent-particle optics (12 atoms, 240 k-points, 60-point k-mesh for the optics, 147 bands, k·p interpolation between the k-points): 2.6 min on 4 vCPUs (Intel Xeon)."]}}